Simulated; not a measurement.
{"formula": "Cd3SnCl8", "space_group": "R-3m", "property": "band gap", "method": {"name": "HSE06, without phonons or spin–orbit coupling, but for the values that name the coupling", "program": "dft", "known_error": "In our tests on 31 oxides and halides of Zn, Cd, Ga, In, Ge, Sn or Sb, HSE06's gap was nearly always narrower than the measured one, by 0.55 eV on average."}, "notes": ["HSE06's band edges were sought on its k-mesh, at points where the ground state's bands lie at or near their edges, and where its own levels pointed to a narrower gap. So a place that symmetry doesn't fix is usually taken from those bands, and is only rough.", "The change that spin–orbit coupling makes to the gap is from HSE06 made self-consistent with it.", "Coordinates of k are in the reciprocal axes of the conventional cell."], "structure": {"cell": {"a": 7.879, "c": 17.366}, "sites": [["Cd", "9d", 0.5, 0, 0.5], ["Sn", "3b", 0, 0, 0.5], ["Cl", "6c", 0, 0, 0.2487], ["Cl", "18h", 0.156, 0.844, 0.0833]], "relaxed_in": "r²SCAN+rVV10", "starting_structure": "a calculated one from the Alexandria database"}, "values": {"band_gap_eV": 3.34, "gap_type": "indirect", "valence_top_at": "near k = (0.22, 0.49, 0.52)", "conduction_bottom_at": "Γ", "least_direct_gap_eV": 4.26, "least_direct_gap_at": "near k = (0.04, 0.04, 0.22)", "band_gap_with_spin_orbit_eV": 3.34, "least_direct_gap_with_spin_orbit_eV": 4.25}, "ground_state": {"method": "r²SCAN+rVV10", "program": "dft", "energy_above_hull_meV_per_atom": 37, "band_gap_eV": 2.67, "band_gap_with_spin_orbit_eV": 2.67, "magnetic_order": "none"}, "run_times": {"this_property": ["HSE06 single point with band energies, 2 runs (12 atoms): 24 s (16 k-points, bands at 2 k-points) and 58 s (3×3×3 k-mesh, bands at 5 k-points) on 16 vCPUs (Intel Xeon).", "HSE06+SOC single point with band energies (12 atoms, 16 k-points, bands at 2 k-points): 3.7 min on 16 vCPUs (Intel Xeon).", "Together these used 81 vCPU-minutes."]}}